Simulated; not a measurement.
{"formula": "SrAgBeF5", "space_group": "Cmcm", "property": "refractive index and optical absorption", "method": {"name": "r²SCAN by independent particles, moved to HSE06's gap, without excitons, local fields, phonons or spin–orbit coupling", "program": "dft", "known_error": "In our tests on 54 crystals with direct gaps over 1.2 eV, it missed the refractive index measured below the gap by 3% on average, while Abbe numbers were about a quarter too high, and absorption near the edge was often only half the measured."}, "notes": ["The onsets rest on HSE06's gap, which is too narrow in such halides, and leave out excitons, which lower a real edge and so take back part of that error. In our tests on five, that gap lay from 1.5 eV under the measured edge of absorption to 0.3 above it.", "The remaining notes are on the crystal's structure and ground state.", "r²SCAN puts Cu's and Ag's filled d levels too high, so such a compound's gap is typically 1 to 2 eV too narrow, and can close."], "caution": "The crystal's structure or ground state is in some doubt; see the notes after the results.", "values": {"refractive_index_at_long_wavelengths": 1.46, "electronic_permittivity": 2.14, "refractive_index_at_589_nm": 1.47, "refractive_index_at_589_nm_by_polarisation": {"along a": 1.47, "along b": 1.47, "along c": 1.48}, "birefringence_at_long_wavelengths": 0.008, "birefringence_at_589_nm": 0.008, "abbe_number": 72, "onset_of_direct_absorption_at_1_per_μm_eV": 6.1, "onset_above_band_gap_eV": 1.81, "onset_of_direct_absorption_at_10_per_μm_eV": 7.83, "direct_absorption_at_589_nm_per_μm": 0, "efficiency_of_an_ideal_solar_cell_0.5_μm_thick_by_direct_absorption_percent": 0.0}, "structure": {"cell": {"a": 7.207, "b": 9.312, "c": 7.346}, "sites": [["Ag", "4a", 0, 0, 0], ["Sr", "4c", 0, 0.3867, 0.25], ["Be", "4c", 0, 0.7357, 0.25], ["F", "4c", 0, 0.1304, 0.25], ["F", "8f", 0, 0.3679, 0.5837], ["F", "8g", 0.1721, 0.835, 0.25]], "relaxed_in": "r²SCAN", "starting_structure": "a calculated one from the Alexandria database"}, "ground_state": {"method": "r²SCAN", "program": "dft", "energy_above_hull_meV_per_atom": 72, "magnetic_order": "none"}, "notes_on_the_results": {"notes": ["Every transition is moved up by 1.42 eV, which makes the least direct gap 4.29 eV, as in HSE06. That is also its band gap.", "The transition across r²SCAN's least direct gap, at Γ, is forbidden or nearly so: its Kane energy 2|p|²/m is under 0.01 eV. No transition at that point up to 3.0 eV higher has a mean Kane energy of 1 eV.", "Direct absorption that is under 1 per μm, but can still matter in a thick piece, begins at the least direct gap of 4.29 eV.", "Some polarisation reaches 1 per μm at 5.92 eV, and at 7.39 eV all of them do, a spread of 1.46 eV. By axis, it is first reached at 7.16 eV along a, 7.39 eV along b and 5.92 eV along c.", "Up to 11 eV, the mean ε₂, smoothed by 0.1 eV, has a peak of 1.7 at 9.0 eV.", "The remaining notes are on the crystal's structure and ground state.", "The crystal's relaxation moved far from the starting structure.", "The crystal's relaxation began in space group C2/c with 16 atoms in the primitive cell, and ended within 0.03 Å of the higher symmetry of space group Cmcm."]}, "run_times": {"this_property": ["HSE06 single point with band energies (16 atoms, 45 k-points, bands at 5 k-points): 10 s on 16 vCPUs (AMD EPYC).", "r²SCAN single point with independent-particle optics (16 atoms, 60 k-points, 30-point k-mesh for the optics, 128 bands, k·p interpolation between the k-points): 2.1 min on 4 vCPUs (Intel Xeon).", "r²SCAN single point with independent-particle optics (16 atoms, 60 k-points, 1 k-point for the optics, 37 empty bands): 35 s on 4 vCPUs (Intel Xeon).", "Together these used 14 vCPU-minutes."]}}